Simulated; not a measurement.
{"formula": "C16H15N3O2S", "space_group": "P-1", "property": "electric field gradients and quadrupole couplings", "method": {"name": "r²SCAN+rVV10", "program": "dft", "known_error": "In our tests on 74 crystals, 83 quadrupole couplings of various elements lay typically 10% from the measured ones, and within 25% four times in five, though small ones can be far off."}, "notes": ["The gradients are for atoms at rest. Vzz is the tensor's principal value of largest size. A coupling is the size of eQVzz/h, for the isotope's tabulated quadrupole moment Q (Stone, IAEA, INDC(NDS)-0833, 2021). A site's number counts its element's sites in the structure's order.", "Our tests had no ²H, and no ¹⁴N in a molecule. Where water or a CH₃, NH₃ or NH₄ group turns, a measured coupling is an average, and can be far smaller.", "The remaining notes are on the crystal's structure and ground state.", "In a crystal of molecules, the gap in r²SCAN+rVV10 was typically 35 to 45% narrower than by G₀W₀ in our tests."], "caution": "Some of these results are doubtful; see the notes after them.", "values": {"sites": {"C1": {"Vzz_1e21_V_per_m2": -2.56, "asymmetry": 0.24}, "C2": {"Vzz_1e21_V_per_m2": 2.77, "asymmetry": 0.25}, "C3": {"Vzz_1e21_V_per_m2": 3.16, "asymmetry": 0.08}, "C4": {"Vzz_1e21_V_per_m2": 3.24, "asymmetry": 0.01}, "C5": {"Vzz_1e21_V_per_m2": 2.34, "asymmetry": 0.68}, "C6": {"Vzz_1e21_V_per_m2": 4.01, "asymmetry": 0.36}, "C7": {"Vzz_1e21_V_per_m2": 3.24, "asymmetry": 0.21}, "C8": {"Vzz_1e21_V_per_m2": 0.49, "asymmetry": 0.96}, "C9": {"Vzz_1e21_V_per_m2": 2.83, "asymmetry": 0.04}, "C10": {"Vzz_1e21_V_per_m2": 3.04, "asymmetry": 0.14}, "C11": {"Vzz_1e21_V_per_m2": 2.86, "asymmetry": 0.18}, "C12": {"Vzz_1e21_V_per_m2": -2.05, "asymmetry": 0.26}, "C13": {"Vzz_1e21_V_per_m2": 3.59, "asymmetry": 0.19}, "C14": {"Vzz_1e21_V_per_m2": 2.7, "asymmetry": 0.12}, "C15": {"Vzz_1e21_V_per_m2": 3.16, "asymmetry": 0.21}, "C16": {"Vzz_1e21_V_per_m2": 0.73, "asymmetry": 0.23}, "H1": {"Vzz_1e21_V_per_m2": 2.88, "asymmetry": 0.04, "isotope": "2H", "quadrupole_coupling_size_MHz": 0.199, "highest_NQR_line_MHz": 0.151}, "H2": {"Vzz_1e21_V_per_m2": 2.85, "asymmetry": 0.05, "isotope": "2H", "quadrupole_coupling_size_MHz": 0.197, "highest_NQR_line_MHz": 0.15}, "H3": {"Vzz_1e21_V_per_m2": 2.75, "asymmetry": 0.07, "isotope": "2H", "quadrupole_coupling_size_MHz": 0.19, "highest_NQR_line_MHz": 0.146}, "H4": {"Vzz_1e21_V_per_m2": 2.86, "asymmetry": 0.06, "isotope": "2H", "quadrupole_coupling_size_MHz": 0.197, "highest_NQR_line_MHz": 0.151}, "H5": {"Vzz_1e21_V_per_m2": 2.87, "asymmetry": 0.07, "isotope": "2H", "quadrupole_coupling_size_MHz": 0.198, "highest_NQR_line_MHz": 0.152}, "H6": {"Vzz_1e21_V_per_m2": 2.7, "asymmetry": 0.06, "isotope": "2H", "quadrupole_coupling_size_MHz": 0.187, "highest_NQR_line_MHz": 0.143}, "H7": {"Vzz_1e21_V_per_m2": 2.88, "asymmetry": 0.05, "isotope": "2H", "quadrupole_coupling_size_MHz": 0.199, "highest_NQR_line_MHz": 0.152}, "H8": {"Vzz_1e21_V_per_m2": 2.82, "asymmetry": 0.04, "isotope": "2H", "quadrupole_coupling_size_MHz": 0.195, "highest_NQR_line_MHz": 0.148}, "H9": {"Vzz_1e21_V_per_m2": 2.89, "asymmetry": 0.07, "isotope": "2H", "quadrupole_coupling_size_MHz": 0.2, "highest_NQR_line_MHz": 0.153}, "H10": {"Vzz_1e21_V_per_m2": 2.9, "asymmetry": 0.06, "isotope": "2H", "quadrupole_coupling_size_MHz": 0.201, "highest_NQR_line_MHz": 0.154}, "H11": {"Vzz_1e21_V_per_m2": 2.63, "asymmetry": 0.06, "isotope": "2H", "quadrupole_coupling_size_MHz": 0.181, "highest_NQR_line_MHz": 0.139}, "H12": {"Vzz_1e21_V_per_m2": 2.86, "asymmetry": 0.06, "isotope": "2H", "quadrupole_coupling_size_MHz": 0.197, "highest_NQR_line_MHz": 0.151}, "H13": {"Vzz_1e21_V_per_m2": 2.88, "asymmetry": 0.07, "isotope": "2H", "quadrupole_coupling_size_MHz": 0.199, "highest_NQR_line_MHz": 0.152}, "H14": {"Vzz_1e21_V_per_m2": 2.81, "asymmetry": 0.04, "isotope": "2H", "quadrupole_coupling_size_MHz": 0.194, "highest_NQR_line_MHz": 0.147}, "H15": {"Vzz_1e21_V_per_m2": 2.74, "asymmetry": 0.02, "isotope": "2H", "quadrupole_coupling_size_MHz": 0.189, "highest_NQR_line_MHz": 0.143}, "O1": {"Vzz_1e21_V_per_m2": 12.0, "asymmetry": 0.17, "isotope": "17O", "quadrupole_coupling_size_MHz": 7.43, "highest_NQR_line_MHz": 2.21}, "O2": {"Vzz_1e21_V_per_m2": 11.9, "asymmetry": 0.26, "isotope": "17O", "quadrupole_coupling_size_MHz": 7.34, "highest_NQR_line_MHz": 2.17}, "N1": {"Vzz_1e21_V_per_m2": -4.58, "asymmetry": 0.72, "Vzz_axis": "at 88° to its shortest bond (to C)", "isotope": "14N", "quadrupole_coupling_size_MHz": 2.26, "highest_NQR_line_MHz": 2.1}, "N2": {"Vzz_1e21_V_per_m2": -8.41, "asymmetry": 0.85, "Vzz_axis": "at 46° to its shortest bond (to N)", "isotope": "14N", "quadrupole_coupling_size_MHz": 4.15, "highest_NQR_line_MHz": 4.0}, "N3": {"Vzz_1e21_V_per_m2": -9.38, "asymmetry": 0.23, "Vzz_axis": "at 64° to its shortest bond (to N)", "isotope": "14N", "quadrupole_coupling_size_MHz": 4.64, "highest_NQR_line_MHz": 3.74}, "S": {"Vzz_1e21_V_per_m2": 2.22, "asymmetry": 0.53, "isotope": "33S", "quadrupole_coupling_size_MHz": 3.72, "highest_NQR_line_MHz": 1.94}}}, "structure": {"cell": {"a": 5.735, "b": 11.088, "c": 11.764, "alpha": 80.81, "beta": 76.56, "gamma": 86.08}, "sites": [["C", "2i", 0.0066, 0.3976, 0.3281], ["C", "2i", 0.0507, 0.71, 0.1151], ["C", "2i", 0.0798, 0.7474, -0.0054], ["C", "2i", 0.0928, 0.279, 0.063], ["C", "2i", 0.1499, 0.3548, 0.8207], ["C", "2i", 0.1828, 0.3904, 0.6891], ["C", "2i", 0.1988, 0.088, 0.5796], ["C", "2i", 0.2151, 0.3551, 0.3623], ["C", "2i", 0.2129, 0.0513, 0.6963], ["C", "2i", 0.2905, 0.3459, 1.0002], ["C", "2i", 0.3185, 0.3842, 0.8792], ["C", "2i", 0.3804, 0.1575, 0.5034], ["C", "2i", 0.4048, 0.0842, 0.7381], ["C", "2i", 0.416, 0.8457, 0.3404], ["C", "2i", 0.4254, 0.8091, 0.4574], ["C", "2i", 0.4235, 0.0433, 0.8632], ["H", "2i", 0.0484, 0.0626, 0.5485], ["H", "2i", 0.073, 0.2457, 0.1562], ["H", "2i", 0.1267, 0.6451, 0.7022], ["H", "2i", 0.0735, -0.0049, 0.7549], ["H", "2i", 0.1842, 0.7312, 0.1604], ["H", "2i", 0.1552, 0.3129, 0.6477], ["H", "2i", 0.2362, 0.7971, 0.9445], ["H", "2i", 0.2499, 0.0183, 0.9204], ["H", "2i", 0.2662, 0.819, 0.3093], ["H", "2i", 0.2856, 0.7544, 0.5169], ["H", "2i", 0.3595, 0.426, 0.6479], ["H", "2i", 0.4244, 0.3676, 0.045], ["H", "2i", 0.4731, 0.4359, 0.8297], ["H", "2i", 0.506, 0.885, 0.1017], ["H", "2i", 0.4535, 0.0365, 0.1326], ["O", "2i", 0.1915, 0.1352, 0.3261], ["O", "2i", 0.406, 0.7718, 0.7163], ["N", "2i", 0.0053, 0.4837, 0.6597], ["N", "2i", 0.1816, 0.5462, 0.3801], ["N", "2i", 0.3166, 0.4479, 0.3935], ["S", "2i", 0.3561, 0.21, 0.3576]], "relaxed_in": "r²SCAN+rVV10", "starting_structure": "a measured one from the Crystallography Open Database"}, "ground_state": {"method": "r²SCAN+rVV10", "program": "dft", "energy_above_hull_meV_per_atom": 261, "magnetic_order": "none"}, "notes_on_the_results": {"notes": ["By Löwdin's projections, N1's p orbital along the axis of Vzz holds 1.40 electrons, and the two across it 1.14 each on average; N2's p orbital along the axis of Vzz holds 1.46 electrons, and the two across it 1.07 each on average; N3's p orbital along the axis of Vzz holds 1.54 electrons, and the two across it 1.10 each on average. These counts move charge from anions to cations, so they compare only between sites with like neighbours, and to about 0.03 electron. In our tests such counts followed large changes of a gradient, but not always those of about 10%.", "Where the asymmetry is near 1, Vzz's sign and axis say little.", "The remaining notes are on the crystal's structure and ground state.", "Its volume ends 6% smaller than in the measured structure from which it began. The calculation leaves out thermal and zero-point expansion."]}, "run_times": {"this_property": ["r²SCAN+rVV10 single point with electric field gradients (74 atoms, 72 k-points): 65 s on 16 vCPUs (Intel Xeon).", "r²SCAN+rVV10 single point (74 atoms, 72 k-points): 32 s on 16 vCPUs (AMD EPYC).", "Together these used 26 vCPU-minutes."]}}